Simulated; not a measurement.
{"formula": "La2NpS5", "space_group": "Pnma", "property": "magnetic ground state among collinear orders", "method": {"name": "r²SCAN", "program": "dft", "known_error": "On compounds of Ce, Yb and the actinides in our tests, it told rightly whether a magnet has a net moment or is an antiferromagnet in 29 of 41, and gave moments to 30 of 43 that have no magnetic order."}, "notes": ["The moments are spins alone, and a site's is that within a sphere whose radius is about 0.4 of its atom's shortest bond.", "A label such as S4 counts that element's sites, in the structure's order.", "The values with spin–orbit coupling rest on a further run, with no atom moved and the spins started along c. All the others leave it out. A small change in an actinide's spin doesn't show that the coupling matters little.", "A partly filled 5f shell has several states in r²SCAN, and a calculation can end in one that is up to 0.1 eV per atom above the lowest, with another gap and another ranking of the magnetic orders.", "The moments on neptunium are the spins alone, without the orbital moment, which opposes the spin and is usually as large or larger. The real moments on neptunium, and their order, may be quite different, or they may vanish.", "r²SCAN puts the filled 5f levels of neptunium too high and the empty ones too low, so the real gap may be much wider than r²SCAN's.", "With spin–orbit coupling a gap in r²SCAN is usually too narrow, so it needn't be nearer the real one than the gap without."], "caution": "Some of these results are doubtful; see the notes after them.", "values": {"magnetic_order": "antiferromagnetic", "kind_of_order_is_decided_in_this_method": false, "net_moment_μB_per_formula_unit": 0.0, "site_moments_μB": {"Np": [2.93, -2.93], "S4": [0.05, -0.05]}, "with_spin_orbit": {"sizes_of_spin_moments_μB": {"Np": 2.77}}, "without_it_on_the_same_k_points": {"sizes_of_spin_moments_μB": {"Np": 2.93}}, "list_of_orders": [{"order": "the ground state's order (spins opposed in none of the Np–Np pairs at 4.23 Å and all at 6.68 Å)", "energy_meV_per_magnetic_atom": -0.4}, {"order": "spins opposed in none of the Np–Np pairs at 4.23 Å and half at 6.68 Å", "energy_meV_per_magnetic_atom": -0.3}, {"order": "parallel spins", "energy_meV_per_magnetic_atom": 0}, {"order": "spins opposed in half of the Np–Np pairs at 4.23 Å and none at 6.68 Å", "energy_meV_per_magnetic_atom": 4.1}, {"order": "spins opposed in all of the Np–Np pairs at 4.23 Å and half at 6.68 Å", "energy_meV_per_magnetic_atom": 9.2}]}, "structure": {"cell": {"a": 11.978, "b": 8.281, "c": 7.602}, "sites": [["La", "8d", 0.1739, 0.0014, 0.0342], ["Np", "4c", 0.0043, 0.25, 0.5559], ["S", "4c", 0.0018, 0.25, 0.9504], ["S", "4c", 0.189, 0.25, 0.3399], ["S", "4c", 0.2884, 0.25, 0.8171], ["S", "8d", 0.0908, 0.5346, 0.6674]], "relaxed_in": "r²SCAN", "starting_structure": "a calculated one from the Alexandria database"}, "ground_state": {"method": "r²SCAN", "program": "dft", "energy_above_hull_meV_per_atom": 0}, "notes_on_the_results": {"notes": ["By their coarse meshes of k-points, the list's energies can be several meV off.", "The magnetic order is undecided, since the lowest states are too close to rank with confidence. One of them has a net moment of 3.0 μB per formula unit, and the values are for another. Spins are parallel out to 4.23 Å, and opposed in all of the Np–Np pairs at 6.68 Å and in all at 7.58 Å. The spins form alternating (100) layers, 6.0 Å apart.", "This is the lowest state found from ten collinear starts. The list's distances and energies, per Np, are from rougher runs with fewer k-points, on the structure relaxed from parallel spins. With the full k-points, and relaxed only where that promised a gain, this state lies 0.4 meV per Np below parallel spins. Relaxing this order promised next to no gain, so its structure is the one to which the parallel start relaxed. The gap depends on the order: in r²SCAN and on the same k-points, another state, with a net moment of 3.0 μB per formula unit, has a gap that is 0.08 eV narrower. The list leaves out further states, from +4.3 up.", "The ground state's band edges weren't searched for again with spin–orbit coupling, so its gap with that may be too wide."]}}